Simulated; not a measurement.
{"kind": "the pinning of a ferroelectric domain wall by a point defect", "material": "Hf₀.₅Zr₀.₅O₂ (ordered, in planes that alternate along c)", "phase": "the polar orthorhombic phase (Pca2₁), with its long axis a, its polar and spacer layers of oxygen stacked along b, and its polar axis c. Its non-polar parent is taken as the cubic fluorite", "condition": "on its own relaxed lattice", "wall": "180° wall on (010), with the tetragonal pattern reversed and the polar layers in register, which is locally Pbca", "domains": "B is A under the operation (a,b,−c) about a cation's site of the cubic fluorite. The tetragonal pattern is the oxygen columns' alternating shift along a.", "route": "As the wall moves, the threefold oxygens pass through the cations' plane, into the next tetrahedron along c. A layer that is half switched shears towards the monoclinic phase, and isn't counted as a form of this wall.", "defect": "a proton bound to O, with a charge of +1", "site": "at (0.25, 0.75, 0.25) of the non-polar parent's cell. The oxygen's site has 3 cation neighbours in A and 3 in B", "method": "Plane-wave PAW DFT at 0 K, with no applied field and no zero-point energy, in our DFT code, whose builds are named with the runs below. The main method is r²SCAN+rVV10, on whose forces the structures were relaxed. The periodic cell has 168 sites and two walls, and is 35 Å long. Its vectors are held at the clean cell's, midway through a step. The defect repeats every 7.3 Å along the wall, one to 53 Å², and every energy is for that area. A uniform background balances its charge, with no correction. Its images make a charged sheet, whose field can attract a wall that is more polarisable than a domain. One wall was put at 4 places, 5.0 Å apart. At each, the defect began on its own site, wherever the switching had carried that, and its diffusion wasn't searched. Deep in a domain the defect lies 12.6 Å or more from either wall. Each time DFT relaxed it, the learned potential PET-MAD then relaxed 11 shaken copies, and DFT tried the lowest other forms that it found, and those from the wall's other places, if any. PET-MAD also relaxed up to 12 starts each time with one nearby oxygen moved by about 1 Å. DFT tried up to three low forms from those, and any like forms from the other places, short of a hop, which lowered none of the structures. Switching carries the defect along, and a wall that leaves it behind wasn't calculated. A wall's stated distance leaves out any slide or lean of under a fifth of a step. At its lowest place, the host's moves and any empty site count from a clean cell whose wall lies only about there, which can shift them by 0.1 Å or more. A climbing elastic band joins each place to the next. It began on the clean wall's path, and on another too where PET-MAD found a lower one from other orders of the moving rows. The values in r²SCAN, PBEsol, LDA and HSE06 are single points on the main method's structures, stretched to each one's own lattice, which tend to agree better than separate relaxations would. Our DFT code's energies are on a shifted 2×2×1 k-mesh, at a cutoff of 540 eV (510 in HSE06). Its search for lower electronic states was on for each of those points, which were closed shells, without spin.", "numerical_checks": "For 55 cases in AlN, GaN and ZnO, a cell of 1.5 or 2 times the area, with longer columns, changed 54 bindings by 0.012 eV on average (7% of their mean size, and 0.15 eV at most, though some under 0.04 eV rose by half or more), and one by 0.22 eV, or 46% (GaN's N vacancy with a charge of +3, which took another form in the wider cell). But the barrier through the defect, less the clean wall's, fell in 46 of the 47 that have one, on average by about 100% of its mean size, and in nine enough to change its sign. For three defects in PbTiO₃, at 2.25 times the area, those two changes were 27% and 87%. For six at HfO₂'s Pbca wall, at twice the area, they were 7% and 104%, and for a charged vacancy the second changed sign. At another of HfO₂'s (010) walls three bindings fell by 8 to 38%, most for a charged vacancy that had held the wall partway through a step. So barriers, and such bindings, hold only for the cell that is named. Other walls of fluorites, and the niobates, hadn't been compared so. In 16 cases VASP's bindings on the same structures differed by 4% on average. Three times as many shaken copies changed none of 15 defects in AlN, HfO₂ and PbTiO₃ by over 1 meV, but shakes can miss a lower form altogether. Only fluorites can have had such starts, and the method says if they did. ", "series": ["The 180° wall on (010), with the tetragonal pattern reversed and the polar layers in register, which is locally Pbca, moving so that the threefold oxygens pass through the cations' plane, into the next tetrahedron along c, in Hf₀.₅Zr₀.₅O₂ (ordered, in planes that alternate along c), on its own relaxed lattice, with a defect at (0.25, 0.75, 0.25) of the non-polar parent's cell, in a supercell of 168 sites, changing the defect", "The 180° wall on (010), with the tetragonal pattern reversed and the polar layers in register, which is locally Pbca, moving so that the threefold oxygens pass through the cations' plane, into the next tetrahedron along c, with a proton bound to O, with a charge of +1, at (0.25, 0.75, 0.25) of the non-polar parent's cell, in a supercell of 168 sites, changing the crystal"], "lab_check": "No measured wall energy, barrier or binding energy was found for HfO₂ or ZrO₂, so these values are unchecked. Of the first twelve 180° walls calculated in Hf₀.₅Zr₀.₅O₂, the main method's lowest is the one that is locally Pbca, which is the one that has been imaged (PMC8814215). That is a weak test, since earlier calculations agree. A preprint's line scans find more La at two of HfO₂'s walls than in the domains (arXiv:2603.15041), and our mark, set beforehand, was that La paired with a vacancy binds by over 0.05 eV at more than half of the walls. It does so at four of the six that were calculated, one of them by only 0.07 eV, and the other two give no binding, since the vacancy hops. That too is weak, as it tests only a sign, and our rule for telling a hop was settled after those runs.", "frame": "The wall lies in the xy plane, with the domain A above it and B below, and a step moves it upwards, so that B grows. From the non-polar parent, A's cations are shifted against its anions towards +x, and B's towards −x, and at a 90° wall both towards +z as well. A row is a line of atoms along x.", "meanings": "The binding energy is how far the lowest of the wall's places lies below the defect deep in the domain that it prefers. It's about zero or negative for a defect that repels the wall. It's counted from the named site, and another may be far lower even in a domain. The highest climb is the largest rise from any place to a later one as the wall passes, where steps beyond those calculated are taken to have the clean barrier.", "binding_energy_eV": {"r²SCAN+rVV10": 0.017, "r²SCAN": 0.019, "PBEsol": 0.017, "LDA": 0.016, "HSE06": 0.018}, "energy_deep_in_B_less_that_deep_in_A_eV": {"r²SCAN+rVV10": 0.0, "r²SCAN": 0.001, "PBEsol": 0.0, "LDA": -0.001, "HSE06": 0.002}, "clean_wall's_barrier_eV": {"r²SCAN+rVV10": 0.743, "r²SCAN": 0.774, "PBEsol": 0.729, "LDA": 0.766, "HSE06": 0.849}, "barrier_of_the_step_through_the_defect_upwards_and_downwards_eV": {"r²SCAN+rVV10": [0.757, 0.709], "r²SCAN": [0.79, 0.734], "PBEsol": [0.743, 0.692], "LDA": [0.775, 0.73], "HSE06": [0.862, 0.803]}, "highest_climb_to_pass_the_defect_upwards_and_downwards_eV": {"r²SCAN+rVV10": [0.847, 0.83], "r²SCAN": [0.889, 0.869], "PBEsol": [0.834, 0.817], "LDA": [0.863, 0.846], "HSE06": [0.967, 0.948]}, "agreement": "Every method puts the defect's binding energy to the wall within 0.02 of zero. Every method puts the barrier of the step through the defect, as the mean of its two directions, less the clean wall's within 0.02 of zero. The methods agree on the sign of the highest climb to pass the defect, in the harder direction, less the clean wall's barrier, and span 18% of the largest value.", "as_the_wall_passes": {"states": ["defect deep in A", "wall 7.5 Å below the proton's anion", "top of band 1", "wall 2.5 Å below the proton's anion", "top of band 2", "wall 2.5 Å above the proton's anion", "top of band 3", "wall 7.5 Å above the proton's anion", "defect deep in B"], "energies_eV": {"r²SCAN+rVV10": [0.0, -0.003, 0.796, -0.017, 0.74, 0.031, 0.83, 0.006, 0.0], "r²SCAN": [0.0, -0.002, 0.831, -0.019, 0.772, 0.038, 0.87, 0.008, 0.001], "PBEsol": [0.0, -0.002, 0.783, -0.018, 0.725, 0.033, 0.817, 0.006, 0.0], "LDA": [0.0, -0.002, 0.818, -0.017, 0.758, 0.028, 0.846, 0.005, -0.001], "HSE06": [0.0, -0.001, 0.91, -0.018, 0.845, 0.041, 0.95, 0.008, 0.002]}}, "in_r²SCAN+rVV10": {"clean_wall_energy_mJ_per_m2": -31, "single_domain": {"lattice_Å": {"a": 5.251, "b": 5.039, "c": 5.063}, "change_of_polarisation_as_the_wall_passes_by_Berry_phases_µC_per_cm2": 134.4}, "deep_in_A": {"a proton bound to O": {"distances_to_the_nearest_counter_ions_Å": [0.97, 1.96], "Bader_charge": 0.57}, "furthest_move_of_a_host_atom": "Hf, by 0.18 Å"}, "deep_in_B": {"a proton bound to O": {"distances_to_the_nearest_counter_ions_Å": [0.97, 1.95], "Bader_charge": 0.57}, "furthest_move_of_a_host_atom": "Hf, by 0.18 Å"}, "at_the_lowest_of_the_wall's_places": {"a proton bound to O": {"distances_to_the_nearest_counter_ions_Å": [0.97, 1.95], "Bader_charge": 0.57}, "furthest_move_of_a_host_atom": "Hf, by 0.17 Å"}}, "from_the_last_filled_level_to_the_first_empty_one_on_the_k-mesh_deep_in_A_deep_in_B_and_at_the_lowest_place_eV": {"about": "The charged sheet bends the bands across this cell, which can narrow these by 1 eV or more, and in a squat cell its images can widen them. So they're neither the crystal's gap nor a lone defect's level.", "r²SCAN+rVV10": [4.41, 4.41, 4.34], "HSE06": [5.49, 5.49, 5.41], "with_the_walls_and_no_defect": {"r²SCAN+rVV10": 4.6, "HSE06": 5.72}}, "structure_in_r²SCAN+rVV10": {"about": "The atoms within 3.9 Å of the defect at the lowest of the wall's places, in Å from it.", "atoms": ["H 0.000 0.000 0.000", "O 0.294 -0.731 -0.573", "O 0.972 1.063 1.313", "O 0.362 1.799 -1.338", "O -1.528 1.266 1.330", "Zr 2.372 -0.286 0.438", "Hf -0.300 0.123 -2.466", "O 1.010 -1.536 1.708", "O -2.130 0.547 -1.361", "O -1.509 -1.351 1.750", "Hf -0.295 -2.644 0.443", "Hf -0.268 2.692 0.392", "Hf -0.267 0.031 2.767", "Zr -2.820 -0.292 0.381", "O -2.151 -2.097 -0.553", "O 2.940 0.555 -1.324", "O 2.906 -2.064 -0.555", "O 1.032 -1.323 -3.213", "O 0.395 -3.375 -1.308", "O -1.493 -1.469 -3.254", "O -2.157 3.187 -0.555"]}, "run_times": ["r²SCAN+rVV10 relaxation of the unit cell in our DFT code, with starts or steps proposed by the learned potential PET-MAD, and its Berry phases (12 atoms): 55 s on 8 vCPUs (AMD EPYC).", "r²SCAN+rVV10 relaxations and elastic bands of a clean wall in our DFT code, with starts or steps proposed by the learned potential PET-MAD (84 atoms): 2,424 s on 8 vCPUs (AMD EPYC).", "r²SCAN+rVV10 single points in our DFT code, with a search for lower electronic states (84 atoms): 437 s on 8 vCPUs (AMD EPYC).", "r²SCAN+rVV10 relaxations and elastic bands of the clean wall in the defect's cell, in our DFT code, with starts or steps proposed by the learned potential PET-MAD (168 atoms): 2,375 s on 16 vCPUs (AMD EPYC).", "r²SCAN+rVV10 relaxations of the defect with the wall at one place, in our DFT code, with starts or steps proposed by the learned potential PET-MAD, 6 runs (169 atoms): 231 to 337 s each on 16 vCPUs (AMD EPYC).", "r²SCAN+rVV10 relaxations in our DFT code, where the defect's forms at the wall's places differed, from each other's: 6 s on 16 vCPUs (AMD EPYC).", "a search by the learned potential PET-MAD for forms of the defect with one anion moved far, and r²SCAN+rVV10 relaxations in our DFT code of any low ones, 6 runs: 147 to 310 s each on 16 vCPUs (AMD EPYC, Intel Xeon).", "r²SCAN+rVV10 elastic bands of one step of the wall, in our DFT code, with starts or steps proposed by the learned potential PET-MAD, 3 runs (169 atoms): 830 to 1,235 s each on 16 vCPUs (AMD EPYC, Intel Xeon).", "r²SCAN+rVV10 single points in our DFT code, with a search for lower electronic states, 2 runs (168 to 169 atoms): 890 to 1,297 s each on 16 vCPUs (AMD EPYC).", "r²SCAN relaxation of the unit cell in our DFT code, with starts or steps proposed by the learned potential PET-MAD, and its Berry phases (12 atoms): 61 s on 8 vCPUs (AMD EPYC).", "r²SCAN single points in our DFT code, with a search for lower electronic states, 2 runs (168 to 169 atoms): 510 to 861 s each on 16 vCPUs (AMD EPYC).", "PBEsol relaxation of the unit cell in our DFT code, with starts or steps proposed by the learned potential PET-MAD, and its Berry phases (12 atoms): 62 s on 8 vCPUs (AMD EPYC).", "PBEsol single points in our DFT code, with a search for lower electronic states, 2 runs (168 to 169 atoms): 117 to 297 s each on 16 vCPUs (AMD EPYC).", "LDA relaxation of the unit cell in our DFT code, with starts or steps proposed by the learned potential PET-MAD, and its Berry phases (12 atoms): 55 s on 8 vCPUs (AMD EPYC).", "LDA single points in our DFT code, with a search for lower electronic states, 2 runs (168 to 169 atoms): 130 to 273 s each on 16 vCPUs (AMD EPYC).", "HSE06 relaxation of the unit cell in our DFT code, with starts or steps proposed by the learned potential PET-MAD (12 atoms): 60 s on 8 vCPUs (AMD EPYC).", "HSE06 single points in our DFT code, with a search for lower electronic states, 2 runs (168 to 169 atoms): 93 to 158 s each on one H200."]}